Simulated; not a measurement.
{"formula": "Cs2Fe2O(PO4)2", "space_group": "P-1", "property": "effective masses", "method": {"name": "r²SCAN+U without spin–orbit coupling or phonons, as the bare bands' conductivity masses, averaged over each edge's carriers at 300 K", "program": "The DFT code and BoltzTraP2 26.3.1"}, "notes": ["A carrier's mass is the harmonic mean over directions.", "The distance to the next band is the least at one k-point, among the states within 0.1 eV of the edge.", "The moments are held in their order, which a real crystal may have lost at 300 K. Another order, even of nearly the same energy, can halve or double a heavy mass.", "Values are capped at 50 mₑ. A heavier mass is only rough, and the interpolation's noise can make it far too light.", "These masses can depend strongly on the U, and with the same U two codes differed by a quarter in one of our tests. Real carriers in such a crystal may hop as small polarons, which are left out.", "The remaining notes are on the crystal's structure and ground state.", "In our tests on oxides, the gap in r²SCAN with a U missed measured ones by 0.5 eV on average, and was about as often too wide as too narrow.", "r²SCAN+U can choose the wrong magnetic order, or give one to a crystal that really has none."], "caution": "Some of these results are doubtful; see the notes after them.", "values": {"electron_mass_mₑ": "over 50", "electron_masses_by_direction_mₑ": {"at 12° from the normal to the ac plane": "over 50", "at 22° from [1−1−1]": "over 50", "at 6° from [101]": "over 50"}, "electron_density_of_states_mass_mₑ": 30, "effective_density_of_conduction_states_at_300_K_per_cm3": 4.1e+21, "distance_to_the_next_conduction_band_of_its_spin_eV": 0.03, "hole_mass_mₑ": 19, "hole_masses_by_direction_mₑ": {"at 14° from the normal to the ab plane": 12, "at 14° from a": 21, "at 11° from the normal to the ac plane": 42}, "hole_density_of_states_mass_mₑ": 13, "effective_density_of_valence_states_at_300_K_per_cm3": 1.2e+21, "distance_to_the_next_valence_band_of_its_spin_eV": 0.01}, "structure": {"cell": {"a": 5.036, "b": 7.26, "c": 8.08, "alpha": 95.79, "beta": 107.14, "gamma": 108.82}, "sites": [["Cs", "2i", 0.2125, 0.7966, 0.6504], ["Fe", "2i", 0.1693, 0.2461, 0.9696], ["P", "2i", 0.3807, 0.6528, 0.2354], ["O", "1a", 0, 0, 0], ["O", "2i", 0.074, 0.6746, 0.2121], ["O", "2i", 0.3146, 0.4249, 0.1931], ["O", "2i", 0.4006, 0.2456, 0.5821], ["O", "2i", 0.4864, 0.7438, 0.0879]], "relaxed_in": "r²SCAN+U (U = 2.5 eV on Fe)", "starting_structure": "a calculated one from the Open Quantum Materials Database"}, "ground_state": {"method": "r²SCAN+U", "program": "dft", "energy_above_hull_meV_per_atom": 15, "magnetic_order": "antiferromagnetic"}, "notes_on_the_results": {"notes": ["Electrons: 490 mₑ at 12° from the normal to the ac plane, 560 at 22° from [1−1−1] and 1400 at 6° from [101], with a harmonic mean of 660. Their density-of-states mass, with all bands and valleys, is 29.6 mₑ. At the edge's own wavevector, the next band of its spin lies 0.04 eV higher. Among the states within 0.1 eV of the edge, that vertical distance falls to about 0.03 eV.", "The magnetic cell is twice as large as the crystal's primitive cell. That folds the bands, so the next band can be the same one, brought from another wavevector."], "on_the_method": {"known_error": "We have no test on magnets or on bands as narrow as its electrons' and holes', whose masses depend strongly on the functional and the U, and whose real carriers often hop as small polarons."}}, "run_times": {"this_property": ["r²SCAN+U single point with band energies, 5 runs (30 atoms, 84 k-points, spin-polarised): from 51 s (bands at 1 k-point) to 5.5 min (bands at 320 k-points) on 16 vCPUs (Intel Xeon), summing to 13 min.", "BoltzTraP2, band interpolation and Boltzmann transport (30 atoms, 34 bands, 119 irreducible k-points): 8 s on 4 vCPUs (Intel Xeon).", "Together these used 3.4 vCPU-hours."]}}